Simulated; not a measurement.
{"formula": "Pd5AuBi4", "space_group": "I4", "property": "Bader charges", "method": {"name": "r²SCAN, with Bader's analysis of the density", "program": "our DFT code", "known_error": "In our tests on over 100 crystals, our DFT code's and VASP's mean charges of an element differed by 0.01 e in the median, and by about 0.3 e at most, in perchlorates, where our DFT code's match a calculation with all the electrons."}, "notes": ["Sites are numbered by element in the order of the structure's list, and are given only where an element's atoms differ by 0.05 e or more.", "A Bader charge is not an oxidation state: in a salt it's usually smaller, and in an alloy it also counts how the atoms share the space.", "Our own script averages the atoms' charges, and gives any maximum of the density on a bond between two like atoms of a non-metal or metalloid to those atoms.", "Electrons between the atoms, as in an electride, count as an atom's unless the density has a maximum there.", "The values leave out spin–orbit coupling."], "values": {"mean_charges_e": {"Pd": -0.32, "Au": -0.41, "Bi": 0.5}, "charges_of_unlike_sites_e": {"Pd1": -0.25, "Pd2": -0.34}, "mean_basin_volumes_Å3": {"Pd": 19.0, "Au": 20.1, "Bi": 23.6}}, "structure": {"cell": {"a": 8.548, "c": 5.729}, "sites": [["Pd", "2a", 0, 0, 0], ["Pd", "8c", 0.0924, 0.2564, 0.7342], ["Au", "2a", 0, 0, 0.4862], ["Bi", "8c", 0.0717, 0.304, 0.2257]], "relaxed_in": "r²SCAN", "starting_structure": "a calculated one from the Alexandria database"}, "ground_state": {"method": "r²SCAN", "program": "our DFT code", "energy_above_hull_meV_per_atom": 98, "magnetic_order": "none"}, "run_times": {"this_property": ["Our DFT code, r²SCAN single point with Bader charges (10 atoms, 384 k-points): 64 s on 4 vCPUs (Intel Xeon)."]}}